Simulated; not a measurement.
{"material": "amorphous As₂₀In₈Se₄₆Te₂₆", "nominal_atomic_percent": {"As": 20.0, "In": 8.0, "Se": 46.0, "Te": 26.0}, "how_its_cells_were_made": "A learned potential (a NEP) cooled 6 melts of about 100 atoms (starting temperature 1200 K) at 0.7 K/ps, under 0.3 GPa, and another, PET-MAD, annealed them. VASP, in r²SCAN+rVV10 without spin, then relaxed each glass's atoms and volume at 0 K. The melts were cooled under a load, which was chosen to bring six trial glasses near their measured densities. So fast a quench leaves more disorder than a real glass has, and the composition may really crystallise or unmix.", "cell": "Number 1 of 6. One cell's values scatter about the glass's.", "atoms_in_the_cell": {"As": 20, "In": 8, "Se": 46, "Te": 26}, "structure": {"method": "A learned potential's quench, last relaxed in r²SCAN+rVV10 by our DFT code.", "cubic_cell_side_angstrom": 14.542, "positions_angstrom": {"As": [[0.74, 11.55, 13.5], [6.73, 8.21, 8.07], [5.25, 5.24, 6.3], [14.27, 10.17, 8.36], [12.61, 13.08, 8.2], [6.04, 2.01, 11.31], [13.9, 9.83, 2.98], [13.27, 13.19, 1.57], [3.9, 3.3, 2.91], [8.18, 7.63, 11.27], [3.33, 9.54, 8.48], [6.46, 6.54, 3.31], [10.59, 1.66, 8.36], [13.79, 3.26, 9.69], [2.59, 0.43, 5.27], [8.81, 1.11, 0.26], [1.23, 3.24, 0.56], [12.17, 9.81, 12.56], [6.25, 11.38, 1.4], [11.45, 3.06, 12.93]], "In": [[7.36, 4.5, 14.38], [5.17, 14.0, 3.24], [14.28, 0.94, 12.54], [5.76, 5.09, 9.96], [10.87, 10.24, 1.18], [1.16, 5.81, 2.94], [7.52, 8.11, 0.33], [5.7, 14.4, 13.77]], "Se": [[1.48, 13.78, 13.54], [5.78, 7.79, 11.64], [8.95, 6.56, 13.34], [13.0, 8.71, 1.09], [11.44, 3.67, 9.46], [4.95, 1.72, 4.49], [11.0, 6.61, 6.63], [4.25, 0.52, 11.74], [9.65, 0.6, 10.35], [11.7, 9.81, 10.19], [1.86, 3.55, 4.12], [1.09, 3.15, 12.74], [9.03, 2.71, 12.92], [3.43, 12.79, 4.74], [1.65, 10.01, 6.81], [13.92, 0.89, 9.96], [6.53, 1.89, 0.73], [2.79, 0.31, 7.68], [12.1, 1.05, 14.03], [8.94, 4.55, 2.02], [7.29, 6.51, 6.43], [8.67, 9.36, 2.25], [8.85, 9.35, 7.84], [4.27, 6.49, 4.42], [13.08, 12.06, 12.76], [5.26, 4.11, 12.37], [8.27, 5.69, 9.89], [5.59, 2.57, 8.98], [0.6, 11.68, 2.01], [7.44, 12.8, 2.95], [11.55, 12.14, 2.86], [13.05, 0.28, 6.52], [5.06, 9.97, 2.97], [12.57, 11.04, 6.86], [10.03, 10.48, 13.29], [0.2, 12.48, 9.1], [1.6, 10.44, 11.25], [8.19, 13.72, 13.52], [2.1, 5.5, 0.56], [3.23, 1.84, 1.09], [14.16, 0.36, 3.07], [4.06, 6.15, 8.25], [5.65, 6.34, 0.97], [7.13, 4.28, 3.61], [1.55, 8.6, 3.31], [4.35, 12.9, 0.9]], "Te": [[12.61, 3.2, 2.27], [3.22, 9.1, 1.36], [2.29, 8.35, 12.63], [10.1, 7.5, 4.41], [11.65, 7.2, 10.06], [9.64, 0.95, 3.93], [0.14, 13.45, 5.1], [9.91, 12.64, 9.81], [13.33, 7.65, 6.27], [13.08, 5.47, 3.81], [5.17, 9.78, 6.66], [1.35, 6.69, 10.65], [11.57, 4.87, 0.36], [13.43, 6.26, 11.87], [7.42, 11.78, 10.59], [7.06, 12.79, 6.33], [9.64, 13.81, 6.09], [8.66, 3.05, 7.26], [0.79, 6.0, 7.37], [5.93, 9.8, 13.29], [6.08, 13.46, 8.85], [0.02, 3.34, 7.12], [10.47, 3.3, 5.23], [8.84, 9.86, 5.38], [3.68, 11.7, 10.06], [2.92, 2.79, 8.24]]}}, "density": {"method": "The volume that VASP's r²SCAN+rVV10 gave after the learned potential's quench.", "known_error": "It was about 4% under the measured density in 32 chalcogenide glasses and films.", "g_per_cm3": 5.06}, "thermal_conductivity": {"method": "Calculated by the harmonic theory of Allen and Feldman, in r²SCAN+rVV10 without spin, by our plane-wave PAW DFT code. That relaxed the cell's atoms again at its volume, to 0.003 eV/Å, and found its force constants by perturbation theory, at 300 eV and Γ. They were interpolated to 4×4×4 wavevectors, with the long-ranged forces of the Born charges. A mode's diffusivity sums its couplings to the others by the heat flux, and we gave that sum's delta function a Gaussian's standard deviation of 0.33 meV, which is four spacings of the lower half of the modes. The modes have Bose–Einstein statistics, and the structure is frozen at every temperature. Anharmonicity, the long free paths of sound waves, any electrons' heat and a film's interfaces are left out.", "known_error": "It usually reads low, and it failed its check on changes. For about 35 chalcogenide glasses and films at room temperature, it gave a median of about 0.75 of the measured value, and 0.6 to 1.15 for eight in ten. Most bulk selenides read about 0.7, as did Ge₂Sb₂Te₅, the best-measured film, while one laboratory's films and two Te-rich glasses mostly read high. It followed the changes among bulk Ge–Ga–Se glasses, but among like tellurides it did worse than assuming none. Other temperatures are unchecked, and many such glasses soften or crystallise below 600 K.", "at_300_k_w_per_m_k": 0.143, "along_x_y_and_z_at_300_k_w_per_m_k": [0.136, 0.139, 0.154], "by_temperature_w_per_m_k": {"100 K": 0.133, "150 K": 0.139, "200 K": 0.141, "250 K": 0.143, "300 K": 0.143, "400 K": 0.144, "500 K": 0.144, "600 K": 0.144}}, "dielectric_response": {"method": "Perturbation theory in r²SCAN+rVV10 by our DFT code, on one shifted k-point, with the ions' part from the harmonic modes at Γ. One soft mode can dominate that part in a cell.", "known_error": "These weren't checked against measurements, and defect levels in a quenched cell's gap can inflate them. In 99 chalcogenide cells the electronic constant was a median 6% above that of a method in VASP, and the static one 9%. In this cell, the program warned that the k-points may be too few for this response.", "electronic_dielectric_constant": 10.5, "static_dielectric_constant": 18.5, "mean_born_charges_e": {"As": 1.91, "In": 2.98, "Se": -1.48, "Te": 0.23}}, "run_times": ["r²SCAN+rVV10 relaxation, perturbation theory with a field and Allen–Feldman sums in our DFT code (100 atoms): 1,183 s on 16 vCPUs (AMD EPYC)."]}